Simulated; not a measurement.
{"formula": "LaPrZr2O7", "space_group": "Imma", "property": "refractive index and optical absorption", "method": {"name": "r²SCAN by independent particles, moved to HSE06's gap, without excitons, local fields, phonons or spin–orbit coupling", "program": "our DFT code", "known_error": "We have no test with 4f electrons held in the core, and in our tests on 54 other crystals with direct gaps over 1.2 eV, it missed the refractive index measured below the gap by 3% on average."}, "notes": ["The 4f electrons of Pr are held in the core, so every transition from or to them is missing, and the real crystal can absorb light below these onsets. r²SCAN misplaces the f levels of La, so the transitions from or to them are unreliable.", "The remaining notes are on the crystal's structure and ground state.", "Pr is calculated as trivalent, with its 4f electrons held in the core, so their moment and levels are left out. Its PAW file is pslibrary's, regenerated with an added f projector that was set by agreement with VASP.", "Pr's filled 4f level can really lie above the anions' bands, and narrow the gap greatly.", "The gap in r²SCAN is usually too narrow, unless a real 4f level lies inside it."], "structure": {"cell": {"a": 7.619, "b": 7.638, "c": 10.789}, "sites": [["La", "4c", 0.25, 0.25, 0.25], ["Pr", "4a", 0, 0, 0], ["Zr", "4b", 0, 0, 0.5], ["Zr", "4d", 0.25, 0.25, 0.75], ["O", "4e", 0, 0.25, 0.1247], ["O", "4e", 0, 0.25, 0.4184], ["O", "4e", 0, 0.25, 0.8329], ["O", "16j", 0.2079, 0.0433, 0.6246]], "relaxed_in": "r²SCAN", "starting_structure": "a guess, made by putting other elements into another crystal's structure, and relaxing or resizing it with learned potentials"}, "values": {"refractive_index_at_long_wavelengths": 2.03, "electronic_permittivity": 4.11, "refractive_index_at_589_nm": 2.07, "birefringence_at_long_wavelengths": 0.001, "birefringence_at_589_nm": 0.001, "abbe_number": 40, "onset_of_direct_absorption_at_1_per_μm_eV": 5.88, "onset_above_band_gap_eV": 0.47, "onset_of_direct_absorption_at_10_per_μm_eV": 6.39, "direct_absorption_at_589_nm_per_μm": 0, "efficiency_of_an_ideal_solar_cell_0.5_μm_thick_by_direct_absorption_percent": 0.0}, "ground_state": {"method": "r²SCAN", "program": "our DFT code", "energy_above_hull_meV_per_atom": 0, "magnetic_order_without_4f_moments": "none"}, "notes_on_the_results": {"notes": ["Every transition is moved up by 1.05 eV, which makes the least direct gap 5.46 eV, as in HSE06. The band gap in HSE06 is 5.41 eV, and without phonons nothing is absorbed between the two.", "The transition across r²SCAN's least direct gap, at Γ, is weak: its Kane energy 2|p|²/m is 0.09 eV, as a mean over polarisations (0.10 along a, 0.09 along b and 0.09 along c). That is summed over the 3 transitions within about 0.03 eV of the lowest. The first transition at that point whose mean Kane energy is 1 eV or more lies 0.88 eV higher.", "Direct absorption that is under 1 per μm, but can still matter in a thick piece, begins at the least direct gap of 5.46 eV.", "The polarisations' onsets lie close together: their spread, from where one reaches 1 per μm to where all do, is 0.08 eV.", "Up to 12 eV, the mean ε₂, smoothed by 0.1 eV, has peaks of 7.0 at 7.4 eV and 6.5 at 9.7 eV.", "The onsets share the error of HSE06's gap. In our tests on crystals other than halides to which it gave 4 to 6 eV, HSE06 missed 14 measured band gaps by 0.4 eV on average, nearly always too narrow, and 28 edges of absorption by as much, either way."]}, "run_times": {"this_property": ["Our DFT code, HSE06 single point with band energies (22 atoms, 16 k-points, bands at 3 k-points): 96 s on 16 vCPUs (Intel Xeon).", "Our DFT code, r²SCAN single point with independent-particle optics (22 atoms, 72 k-points, 36-point k-mesh for the optics, 209 bands, k·p interpolation between the k-points): 2.2 min on 4 vCPUs (Intel Xeon).", "Our DFT code, r²SCAN single point with independent-particle optics (22 atoms, 72 k-points, 1 k-point for the optics, 93 empty bands): 48 s on 4 vCPUs (Intel Xeon).", "Together these used 38 vCPU-minutes."]}}